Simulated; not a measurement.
{"formula": "Ca6As3O2", "space_group": "I4/mmm", "property": "Bader charges", "method": {"name": "r²SCAN, with Bader's analysis of the density", "program": "our DFT code", "known_error": "In our tests on over 100 crystals, our DFT code's and VASP's mean charges of an element differed by 0.01 e in the median, and by about 0.3 e at most, in perchlorates, where our DFT code's match a calculation with all the electrons."}, "notes": ["Sites are numbered by element in the order of the structure's list, and are given only where an element's atoms differ by 0.05 e or more.", "A Bader charge is not an oxidation state: in a salt it's usually smaller, and in an alloy it also counts how the atoms share the space.", "Our own script averages the atoms' charges, and gives any maximum of the density on a bond between two like atoms of a non-metal or metalloid to those atoms.", "Electrons between the atoms, as in an electride, count as an atom's unless the density has a maximum there."], "structure": {"cell": {"a": 4.585, "c": 23.429}, "sites": [["Ca", "4e", 0, 0, 0.3037], ["Ca", "8g", 0, 0.5, 0.083], ["As", "2a", 0, 0, 0], ["As", "4e", 0, 0, 0.1755], ["O", "4e", 0, 0, 0.3996]], "relaxed_in": "r²SCAN", "starting_structure": "a calculated one from the Alexandria database"}, "values": {"mean_charges_e": {"Ca": 1.45, "As": -1.89, "O": -1.51}, "charges_of_unlike_sites_e": {"As1": -1.93, "As2": -1.87}, "mean_basin_volumes_Å3": {"Ca": 13.8, "As": 43.2, "O": 16.7}}, "ground_state": {"method": "r²SCAN", "program": "our DFT code", "energy_above_hull_meV_per_atom": 81, "magnetic_order": "none"}, "run_times": {"this_property": ["Our DFT code, r²SCAN single point with Bader charges (11 atoms, 512 k-points): 35 s on 4 vCPUs (AMD EPYC)."]}}